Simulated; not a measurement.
{"formula": "C3H5NO2SZn", "space_group": "P2_12_12_1", "property": "vacancy", "of": {"defect": "C vacancy", "site": ["C", "4a", 0.1582, 0.7439, 0.8486], "charge": 0}, "method": {"name": "r²SCAN+rVV10 supercell, relaxed in a fixed cell", "program": "dft", "known_error": "In 25 pure metals the vacancy's energy was 0.3 eV from the measured one on average and up to 1.1 eV off, and five vacancies other than O's in compounds with a gap were 0.2 to 1.1 eV too low; no alloy or metallic compound was checked, and of magnetic compounds only two oxides, whose O vacancies were 0.3 and 0.9 eV too high."}, "notes": ["It is in a supercell of 104 atoms that repeats every 10.6 Å.", "Only the neutral defect was calculated, though in a crystal with a gap a charged one may cost less.", "An element's sites are numbered in the order in which the structure lists them.", "The remaining notes are on the crystal's structure and ground state.", "The gap in r²SCAN+rVV10 is typically 20 to 30% too narrow, by our tests."], "caution": "Some of these results are doubtful; see the notes after them.", "values": {"formation_energy_with_its_atom_put_in_its_element_eV": 0.24, "element_as": "graphite (space group P6_3/mmc)", "change_of_net_moment_muB": 0.0}, "structure": {"cell": {"a": 5.931, "b": 8.739, "c": 9.35}, "sites": [["N", "4a", 0.1788, 0.2069, 0.24], ["H", "4a", 0.0204, 0.2256, 0.2774], ["H", "4a", 0.1342, 0.3672, 0.7242], ["H", "4a", 0.1936, 0.1933, 0.6341], ["H", "4a", 0.162, 0.8231, 0.9396], ["H", "4a", 0.1891, 0.0916, 0.2251], ["Zn", "4a", 0.2295, 0.3221, 0.0505], ["C", "4a", 0.0815, 0.2487, 0.7105], ["C", "4a", 0.1582, 0.7439, 0.8486], ["C", "4a", 0.2277, 0.5861, 0.9028], ["O", "4a", 0.0966, 0.5228, 0.9941], ["O", "4a", 0.094, 0.4706, 0.358], ["S", "4a", 0.1083, 0.1454, 0.88]], "relaxed_in": "r²SCAN+rVV10", "starting_structure": "a measured one from the Crystallography Open Database"}, "ground_state": {"method": "r²SCAN+rVV10", "program": "dft", "energy_above_hull_meV_per_atom": 161, "magnetic_order": "none"}, "notes_on_the_results": {"notes": ["Of the sites that DFT relaxed, the cheapest is C2. With no atom moved, it would take 8.95 eV in a run without spin, and perhaps far less with spin.", "Relaxing moves the nearest atom, H, by 0.43 Å outwards. That counts only the distance from the site, and the whole move is up to 1.77 Å. The distances that shorten by 0.4 Å or more, to under 3.6 Å, are 1 H–N from 2.11 to 1.02 Å, 1 C–C from 2.55 to 1.54 Å, 1 O–Zn from 3.26 to 2.66 Å, 1 C–S from 3.35 to 2.77 Å, 1 H–Zn from 3.91 to 2.61 Å, 1 H–O from 2.13 to 1.73 Å and 38 more, which may include new bonds. Further out, 2 H, 2 C and 1 O move by 0.7 to 1.1 Å.", "The crystal's gap in r²SCAN+rVV10 is 4.61 eV, and the vacancy leaves no level deep in it, and no free electrons or holes. Its filled levels lie in the valence band or near it, so any electrons that it frees lie that low, which doesn't rule out a deep donor.", "A learned potential (PET-OMat) gave DFT its first guess. It also pushed the atoms around this vacancy to look for other minima, and the lowest that it reached in that way led DFT to the form that counts. Such a search can miss a still lower one. Also relaxed: C2 from its first guess, 0.59 eV higher (its largest move is H's 1.83 Å and its shortest new contact is C–H at 1.10 Å); C2 from the undistorted crystal, 0.66 eV higher (its largest move is H's 1.26 Å and its shortest new contact is C–H at 1.10 Å). Further sites were relaxed only with that potential, which puts C1 and C3 higher, though it can misrank them.", "The crystal lies above a mixture that has elemental C, so C's chemical potential in it may be above the element's, which would raise the energy by as much."]}, "run_times": {"this_property": ["The learned potential PET-OMat, relaxations of a supercell with a vacancy (103 atoms, 3 defect positions): 8.1 min on 16 vCPUs (AMD EPYC).", "r²SCAN+rVV10 relaxation in a fixed cell, 4 runs (9 k-points): from 29 s (103 atoms, 7 steps) to 1.8 min (103 atoms, 28 steps) on 16 vCPUs (AMD EPYC), summing to 3.5 min.", "r²SCAN+rVV10 single point, 9 runs: from 15 s (52 atoms, 54 k-points) to 45 s (103 atoms, 3×3×3 k-mesh) on 16 vCPUs, summing to 4.6 min.", "r²SCAN+rVV10 single point (52 atoms, 18 k-points): 22 s on 4 vCPUs (AMD EPYC).", "Together these used 4.3 vCPU-hours.", "Its runs, timed or not, include those on the perfect crystal, but not any shared ones behind its element's energy."]}}